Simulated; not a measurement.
{"formula": "YIr", "space_group": "Pm-3m", "property": "the formation energy and the cohesive energy", "method": {"name": "the RPA on formation and cohesion, starting from the crystal as relaxed in r²SCAN", "program": "VASP 6.6.1", "as_run": ["VASP calculated the energy by the RPA, with exact exchange, on r²SCAN's orbitals, for the structure that r²SCAN relaxed, and moved no atom."], "by_quantity": ["formation energy, cohesive energy: RPA"], "in_general": "Exact exchange plus correlation in the random-phase approximation (RPA), on r²SCAN's orbitals, for the relaxed crystal, its elements and most free atoms, without vibrations. It takes metals and magnets. In our tests it missed 41 measured formation enthalpies by 0.05 eV per atom on average, and r²SCAN by 0.07. Twelve light insulators' cohesive energies were 0.1 to 0.4 eV per atom below the measurements in Goldzak et al. (2022). VASP gives the exchange and correlation energies. In a second check, our DFT code repeats them for the crystal and most elements, but no free atom. Our own scripts combine and extrapolate runs with several cutoffs, k-meshes, boxes and frozen cores.", "caveats": ["The error is judged from the changes with the k-mesh and from tests against a second program. The cohesive energy's error also has an allowance for the free atoms, which is largest, and partly a guess, for an open d shell. Both errors leave out the RPA's own error.", "The RPA's orbitals, r²SCAN's and not PBEsol's, were chosen here partly because they matched measured energies and volumes slightly better, in tests that may have included this crystal."]}, "notes": ["VASP calculated the energy by the RPA, with exact exchange, on r²SCAN's orbitals, for the structure that r²SCAN relaxed, and moved no atom.", "The error is judged from the changes with the k-mesh and from tests against a second program. The cohesive energy's error also has an allowance for the free atoms, which is largest, and partly a guess, for an open d shell. Both errors leave out the RPA's own error. Between two forms of one formula the elements cancel, which usually leaves an error of 0.01 to 0.025 eV per atom. The calculations went as far as 216 k-points for YIr."], "values": {"formation_energy_by_the_RPA_in_eV_per_atom": -0.84, "cohesive_energy_by_the_RPA_in_eV_per_atom": 6.6}, "structure": {"cell": {"a": 3.417}, "sites": [["Y", "1a", 0, 0, 0], ["Ir", "1b", 0.5, 0.5, 0.5]], "relaxed_in": "r²SCAN", "starting_structure": "a measured one from the Crystallography Open Database"}, "notes_on_the_results": {"notes": ["Formation energy by the RPA: −0.84 ± 0.03 eV per atom, from hcp Y (space group P6_3/mmc) and fcc Ir (space group Fm-3m), whose energies were found beforehand. Solid Y and Ir are as r²SCAN+rVV10 relaxed them.", "r²SCAN itself gives a formation energy of −0.863 eV per atom.", "Cohesive energy by the RPA: 6.60 ± 0.19 eV per atom, from free atoms, without zero-point motion. For comparison, it gives 4.3 ± 0.3 for hcp Y and 7.2 ± 0.3 for fcc Ir, in eV per atom.", "r²SCAN itself gives a cohesive energy of 6.48 eV per atom. All of these leave out spin–orbit coupling, which lowers a free atom of Ir, whose shell is open. That alone would make a measured cohesive energy lower, by up to about 0.39 eV per atom.", "YIr was run without spin, as is any gapless alloy with at most 0.5 μB on an atom and a net 0.15 per atom, and the error has no allowance for its moments."], "on_the_method": {"uncertainty_of_the_calculation": {"formation energy": "0.03 eV per atom", "cohesive energy": "0.19 eV per atom"}}}, "run_times": {"this_calculation": ["Choice of k-meshes: 1 s on 4 vCPUs (AMD EPYC).", "VASP, r²SCAN ground state (2 atoms, 18×18×18 k-mesh): 56 s on 16 vCPUs (Intel Xeon).", "VASP, RPA@r²SCAN total energy with its ground state (2 atoms, 4×4×4 k-mesh, 460 eV cutoff, all bands, 307 eV response cutoff): 7.0 min on 16 vCPUs (Intel Xeon).", "VASP, RPA@r²SCAN total energy at reduced cutoffs with its ground state, 3 runs (2 atoms, 380 eV cutoff, bands to 190 eV, 129 eV response cutoff): from 72 s (4×4×4 k-mesh) to 4.1 min (6×6×6 k-mesh) on 16 vCPUs, summing to 7.3 min.", "Together these used 4.1 vCPU-hours."]}}